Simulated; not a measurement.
{"formula": "LaYCu2O2Se2", "space_group": "P4mm", "property": "large polarons", "method": {"name": "r²SCAN, by Fröhlich's model and Feynman's solution of it, from the band masses, the Born charges and the vibrations at Γ", "program": "dft", "known_error": "In our tests on six simple semiconductors and halides, the electrons' coupling lay within 20% of the value that follows from measurements in five (listed by Devreese, arXiv:cond-mat/0004497) and was half of it in CuCl (whose measured phonon we took from memory), and holes, edges of d or f bands and compounds of Pb, Bi or Po weren't tested."}, "notes": ["Spin–orbit coupling is left out. Where an edge is made of the levels of Se, other than s levels, it can change that carrier's mass severalfold, and the other values change with the mass.", "Masses are in electron masses, at the polar phonons' energy from each band edge, and α is the Fröhlich coupling. The model leaves out short-range forces, which can trap a carrier whatever its α.", "The remaining notes are on the crystal's structure and ground state.", "r²SCAN binds monovalent Cu in oxides too weakly against divalent Cu and the metal, by about 0.1 eV for each Cu atom in our test against measurement. So it makes Cu₂O unstable against CuO and Cu, though the real one is stable.", "r²SCAN puts Cu's and Ag's filled d levels too high, so such a compound's gap is typically 0.6 to 1.1 eV too narrow, and can close."], "values": {"electron_frohlich_coupling": 1.04, "electron_polaron_binding_meV": 38, "electron_polaron_mass_m_e": 0.38, "hole_frohlich_coupling": 1.82, "hole_polaron_binding_meV": 67, "hole_polaron_mass_m_e": 1.2, "mean_longitudinal_polar_phonon_meV": 36}, "structure": {"cell": {"a": 3.966, "c": 8.777}, "sites": [["La", "1a", 0, 0, 0], ["Y", "1b", 0.5, 0.5, 0.2681], ["Cu", "2c", 0.5, 0, 0.6329], ["O", "2c", 0.5, 0, 0.1476], ["Se", "1a", 0, 0, 0.461], ["Se", "1b", 0.5, 0.5, 0.8084]], "relaxed_in": "r²SCAN", "starting_structure": "a calculated one from the Open Quantum Materials Database"}, "ground_state": {"method": "r²SCAN", "program": "dft", "energy_above_hull_meV_per_atom": 19, "magnetic_order": "none"}, "notes_on_the_results": {"notes": ["ε∞ is 7.13 and ε₀ is 19.7, and 1/ε∞ − 1/ε₀, as a mean over directions, is 0.0892. The longitudinal polar modes that screen most lie between 16 and 66 meV. One mean stands for them only roughly.", "Electrons, at Γ: the conductivity mass is 0.31, and α uses ⟨√m⟩² = 0.32. Summed over the polar modes, α is 1.04, and with a mean phonon of 36 meV the length √(ħ/2mω) is 18.3 Å. The polaron is bound by 37.5 meV, and its mass is 0.38.", "Holes, at Γ: the conductivity mass is 0.81, and α uses ⟨√m⟩² = 0.98, over 2 bands. Summed over the polar modes, α is 1.82, and with a mean phonon of 36 meV the length √(ħ/2mω) is 10.4 Å. The polaron is bound by 66.5 meV, and its mass is 1.2. With the band's anisotropy, the coupling is taken to add to the polaron's mass as α = 2.14 would in a round band. The bands' mixing, which is left out, would make the polaron heavier. By direction and band, the masses run from about 0.29 to 3.0 or more, so one mass stands for them only roughly."]}, "run_times": {"this_property": ["r²SCAN DFPT Γ-point phonons, permittivity and Born charges with their ground state (8 atoms, 100 k-points, 324-point k-mesh for the density and further k-points of its own for the field's response): 77 s on 16 vCPUs (Intel Xeon).", "r²SCAN single point with band energies (8 atoms, 64 k-points, bands at 49 k-points): 23 s on 4 vCPUs (Intel Xeon).", "Together these used 22 vCPU-minutes."]}}